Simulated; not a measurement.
{"formula": "BaMgAu2Ga", "space_group": "I-4m2", "property": "optical response and colour of a metal", "method": {"name": "r²SCAN", "program": "dft", "known_error": "In our tests on 21 metals, its reflectance near 633 nm missed the measured one by 4 percentage points in the median, but by 19 to 28 in copper, TiN and AuAl₂, and in an earlier test by 38 in VN."}, "notes": ["The spectrum is that of independent particles, without local fields or spin–orbit coupling. The free electrons' damping isn't calculated, but taken as 0.1 eV. The transitions between bands are smeared by 0.1 eV, and their lifetimes, which would smooth peaks and dips, are left out.", "A reflectance is a flat surface's at normal incidence, and the colour is that of its mirror reflection in daylight. They and ε are means over polarisations. The film is free-standing and has that mean ε, and the sunlight is AM1.5G. The sphere is far smaller than the wavelength, and a value for a range is a mean over photon energy. The dip is the lowest clear local minimum from 390 to 750 nm, and its place is only rough.", "r²SCAN puts the filled d bands of Au too high, so any transitions from them begin too low, in a true metal by some tenths of an eV.", "The lowest plasmon is taken as the first energy at which ε₁ rises through zero with an ε₂ under 2, or under 5 if that zero is sharp. The strongest peak of energy loss can lie far higher. Over 8 eV ε₁ often grazes zero, so the plasmon can be many eV wide, and another zero could have counted. Its energy hasn't been tested against measurement."], "structure": {"cell": {"a": 4.454, "c": 12.108}, "sites": [["Ba", "2a", 0, 0, 0], ["Mg", "2c", 0, 0.5, 0.25], ["Au", "4e", 0, 0, 0.3763], ["Ga", "2d", 0, 0.5, 0.75]], "relaxed_in": "r²SCAN", "starting_structure": "a calculated one from the Alexandria database"}, "values": {"unscreened_plasma_energy_of_free_electrons_eV": 4.63, "least_unscreened_plasma_energy_over_polarisations_eV": 3.38, "polarisation_of_plasmon_and_onset": "across c", "lowest_plasmon_eV": 9.61, "interband_onset_eV": null, "reflectance_percent": {"450 nm": 49, "550 nm": 64, "633 nm": 69, "650 nm": 70}, "permittivity_at_633_nm": {"ε1": -13, "ε2": 13}, "dip_in_reflectance": {"wavelength_nm": 470, "reflectance_percent": 45}, "interband_ε2": {"0.5 eV": 75, "0.75 eV": 41, "1 eV": 44, "1.25 eV": 25, "1.5 eV": 26, "2 eV": 12, "3 eV": 9.0, "5 eV": 6.0}, "plasmonic_quality_−ε1/ε2_at_633_nm": 0.99, "colour_CIELAB": {"L*": 84, "a*": 0, "b*": 13, "C*": 13}, "sunlight_absorbed_by_an_opaque_piece_percent": 33, "daylight_through_a_10_nm_film_percent": 37, "width_of_hyperbolic_range_eV": 0.0, "absorption_of_a_small_sphere_in_water_um2_per_um3": {"400 to 700 nm": 25, "700 to 1350 nm": 4.6}, "mean_interband_ε2_from_800_to_2500_nm": 38}, "ground_state": {"method": "r²SCAN", "program": "dft", "energy_above_hull_meV_per_atom": 47, "magnetic_order": "none"}, "notes_on_the_results": {"notes": ["The free electrons' plasma energy is 4.63 eV (5.1 across c and 3.4 along c). The plasmon is given for light polarised across c, where the crystal conducts best. That polarisation's ε₁ first rises through zero at 4.25 eV, but with an ε₂ of 3.1 that is too damped to count as a plasmon. With such a loss a zero counts only if its width is under a fifth of its energy, and this one's width is 1.06 eV. The lowest zero that is sharp, or has little loss, is the plasmon at 9.61 eV. By axis, the lowest plasmons are: none under 8 eV (a zero at 4.25 eV is too damped) across c and 7.39 eV (a zero at 0.31 eV is too damped) along c.", "Up to 8 eV, the mean ε₂ of the transitions between bands has local peaks of 85 at 0.4 eV, 11 at 2.8 eV and 6.0 at 5.0 eV. For light polarised across c, the ε₂ of the transitions between bands is already over 1 at 0.3 eV, the lowest energy that is looked at, so no onset is given. A clear window, in which it stays under 1 just above the plasmon, is looked for only where the plasmon lies under 5 eV.", "At 633 nm, by axis, ε is −9.4 + 11i across c and −19 + 16i along c. Depending on the polarisation, it reflects 66% across c and 76% along c, a contrast of 10 points.", "Between 0.5 and 5 eV, a small sphere of it in water absorbs with its most prominent peak at 4.04 eV, where its cross-section for each volume is 85 μm² per μm³ and ε is −1.2 + 3.4i for the polarisation that absorbs most. The sphere's plasmon needs ε₁ near −3.5 and a small ε₂.", "From 4.26 eV to 5.12 eV, ε₁ is negative for one polarisation and positive for another, and that is the widest of several such stretches. But to count as hyperbolic it has to be larger in size than ε₂ in both, and no such range is 0.05 eV wide. Within that stretch it comes nearest at 4.80 eV, where ε is 1.4 + 5.1i across c and −1.9 + 6.2i along c."]}, "run_times": {"this_property": ["r²SCAN single point with independent-particle optics (5 atoms, 512 k-points, 77 bands, k·p interpolation between the k-points): 47 s on 4 vCPUs (AMD EPYC)."]}}